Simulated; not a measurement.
{"material": "amorphous SiO₂/largely crystalline HfO₂ with an oxide layer of 75% B and 25% Ag", "family": "dipole layers between amorphous silica and largely crystalline hafnia", "design": {"dopant": "Ag", "codopant": "B", "share": 75}, "added_cations_1e14_per_cm2": {"Ag": 1.81, "B": 5.44}, "method": "Learned potentials made this structure. NEP89 quenched the two films, and PET-MAD relaxed them, and then, with every mass set to 25 u, melted the middle of the stack at 5000 K, held it at 3200 K for 4.5 ps, cooled it to 1400 K in 9 ps and then to 100 K, and relaxed it. r²SCAN in our DFT code at 500 eV (PAW, Γ point, dipole correction) then relaxed it for up to 12 steps, towards 0.12 eV/Å. Atoms tagged 0 stayed where the potentials put them, and those tagged 2 moved as one body. The undoped stacks' and crystalline oxides' values were calculated beforehand in our DFT code, with the same PAW files. A threshold shift is the vacuum step of a blank, which is the same stack with a layer of HfO₂, less this stack's.", "check_against_measurements": {"summary": "This method missed its check against measured shifts twice. At first, against the stack with no layer, only three of La, Al, Y, Mg and Sc had the right sign, where four were asked. The blank was brought in after that, and Ti, Ta, Sr and three lanthanides were tried, the last with Y standing in for them in the melt. Differences between layers were then 0.32 V off (root mean square), where 0.25 was allowed and predicting no change gives 0.44. Against the blank, ten of the 11 shifts were too negative, and two of the three measured as positive weren't reproduced. The most negative shift was about twice the largest reported for it, and for the four new elements with negative measured shifts, differences were no better than predicting none. So the check supports a large change's direction, and not its size. Most measured doses are unknown, and two values are inferred from abstracts. The other elements, and the gap, thickness and energy, are unchecked.", "properties": {"threshold shift": {"bar": "missed, with differences between layers 0.32 V off, where 0.25 was allowed and predicting no change gives 0.44, and two of three measured positive shifts not reproduced", "least_change_taken_as_resolved": "0.75 V"}}}, "limits": "There is no silicon channel, gate metal or fixed charge, and the layer was put at the interface by hand. The potentials have no explicit long-range electrostatics. PET-MAD's energies favour large dipoles more than r²SCAN's do, so it probably exaggerates differences between layers. The slab's free faces can set its gap. The melt's height is fixed by an assumed volume for each oxide, which the added thickness mostly repeats.", "zero_of_the_shifts": "The blank only adds HfO₂ to HfO₂, which should shift nothing, yet its vacuum step lies 0.26 ± 0.05 V from that of the stack with no layer, for an unknown cause. So the zero of these shifts is unsure by about that much, and those from the blank were mostly more negative than the measured ones.", "cells": 127, "threshold_shift_V": {"mean": -0.613, "standard_error": 0.095}, "added_thickness_angstrom": {"mean": 2.131, "standard_error": 0.026}, "slab_gap_r2SCAN_plus_HSE06_opening_eV": {"mean": 4.344, "standard_error": 0.065}, "energy_per_cation_from_crystalline_oxide_eV": {"mean": 0.04, "standard_error": 0.032}, "single_cells_shifts_V": [-1.92, -2.57, 0.52, -0.9, -0.81, -0.16, -2.12, -1.13, -0.49, 0.99, -1.34, 0.81, -1.37, -1.0, -0.38, -0.82, -1.55, -1.46, -0.03, 0.16, 0.51, -2.91, -0.18, -2.13, -0.78, -1.68, -0.95, 0.77, 0.03, 0.25, -0.69, -2.93, 0.69, -0.04, 0.43, -2.22, -0.06, 1.24, -0.28, 0.84, 0.02, -1.53, -0.85, -0.62, 0.36, -0.83, -2.04, 0.21, 1.19, 0.03, -3.28, 2.61, 0.38, -0.56, -1.15, -1.15, -1.04, 0.13, 2.09, -0.41, -2.59, 0.35, -2.42, -1.23, -0.49, 0.77, -2.48, -0.18, -1.63, -0.93, -0.3, -0.55, -0.0, -0.67, -1.22, -0.6, -0.73, -1.27, -1.25, -0.52, -0.89, -1.15, -1.59, -0.35, -0.34, 0.06, 0.52, -1.57, 0.06, -1.43, -0.78, 0.19, -0.07, -0.76, -0.25, -2.43, -1.01, -1.0, -0.89, -1.33, -1.83, 0.76, 0.32, 0.93, -1.83, 0.67, -0.96, -2.15, -1.2, -0.57, -1.44, 0.31, 0.49, 1.58, -1.47, 0.19, -1.05, -1.33, 0.38, 0.2, -1.91, 0.38, -1.59, -0.7, -1.45, 1.25, -0.72], "report": "Means over 127 cells, each ± its standard error. Learned potentials melted, quenched and relaxed them, and r²SCAN relaxed their middles further.\nLeft out: 1 because an atom of the melt reached an outer face.\nThreshold shift from the blank: −0.61 ± 0.09 V. Single cells scatter by 1.07 V, with quartiles of −1.33, −0.69 and +0.18 V.\nThat is a dipole of −0.22 ± 0.03 D for each added cation, counted positive where the hafnia's side is positive.\nFrom the stack with no layer, the shift would be −0.35 ± 0.10 V. The check against measurements didn't settle which zero is better.\nFormal ionic charges on the same atoms, with no electronic screening, would give −0.73 ± 0.28 V from the blank.\nIn 4 of the cells, HSE06 at fixed atoms moves the shift by −0.07 ± 0.02 V. That isn't included.\nNo measured shift was compared for Ag.\nNo measured shift was compared for B.\nAg: effective coordination number 3.4, with Ag–O bonds of 2.34 Å. Of its oxygens, 40% also bind Si and 62% Hf. Its depths have a standard deviation of 2.1 Å.\nB: effective coordination number 2.9, with B–O bonds of 1.37 Å. Of its oxygens, 27% also bind Si and 63% Hf. Its depths have a standard deviation of 1.8 Å.\nAgainst the stack with no layer, Si–O–Si bridges change by +0.4 ± 0.2 a cell, and oxygens on just one Si by −0.8 ± 0.4. Against the blank, whose HfO₂ itself opens about two bridges, they change by +2.5 ± 0.2 and −4.8 ± 0.4.\nThickness added to the stack with no layer: +2.13 ± 0.03 Å. The melt was held 2.04 Å taller, by an assumed 28.1 Å³ for each added cation with its oxygen, so this thickness mostly repeats an input.\nGap of the whole slab: 4.34 ± 0.07 eV, against 5.10 in the blank. It is r²SCAN's mean of 3.19 eV, plus the 1.16 eV that HSE06 adds in 4 of the cells.\nIn r²SCAN the highest filled state lies 54% on O, 42% on Ag, with 14% in the two unmelted outer layers. In r²SCAN the lowest empty state lies 45% on O, 25% on Ag, 24% on Hf, with 33% in the two unmelted outer layers. A state's shares are as our DFT code divides it among the atoms, and another division would give other shares.\nEnergy to take in a cation from Ag₂O (space group 224, relaxed in r²SCAN in VASP) and B₂O₃ (space group 152, relaxed in r²SCAN in VASP): +0.04 ± 0.03 eV. It includes what the fast quench leaves in the glass.\nr²SCAN's root mean square force on the melted atoms was 0.23 eV/Å before it relaxed them. The largest force left in a cell has a median of 0.10 eV/Å, and is at most 1.37.", "run_times": ["melt and quench of 2 cells with the learned potential PET-MAD, 64 runs (162 atoms): 2,825 to 5,617 s each on 4 vCPUs (AMD EPYC, Intel Xeon).", "r²SCAN relaxation in our DFT code, 127 runs (162 atoms): 125 to 1,172 s each on 16 vCPUs (AMD EPYC, Intel Xeon).", "HSE06 single point in our DFT code, 4 runs (162 atoms): 470 to 717 s each on 16 vCPUs (AMD EPYC, Intel Xeon)."]}